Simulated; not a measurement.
{"formula": "CaCu3Mn4O12", "space_group": "Im-3", "property": "orbital make-up of the electronic states", "method": {"name": "r²SCAN+U (U = 3 eV on Cu and 1.7 eV on Mn), with Löwdin's projections of the states", "program": "our DFT code", "known_error": "In our tests on eleven compounds of Cr to Ni, VASP's U, which acts on other orbitals than our DFT code's, gave the d states 1 to 9 points more of the valence edge, in one made the lowest empty state another band's, and moved the d states' centre up by up to 0.4 eV and the anion's p down by up to 0.6 in the five where those were compared, while another choice of orbitals often changes a share by 10 to 60% of itself."}, "notes": ["Our DFT code projects the states on free atoms' orbitals, made orthogonal by Löwdin's method, and our own script averages over energy, so counts and shares are approximate.", "A shell's centre is the mean energy of the middle 80% of its filled states, over all its element's atoms, and its marks are the means around their 10% and 90% points. Its count includes its share of the bonds, so a formally empty shell has one too.", "What a shell has below the lowest energy that is counted, as in the 2s bands of N, O and F, is left out, so its count can be short.", "Energies are from the valence-band top, and states are counted down to −12 eV. A shell may have gaps between its marks, so its centre is a mean and needn't be a level. Weight in a distant band can pull a mark far out, and the centre too.", "The U lowers the filled states of the shell that it acts on and raises the empty ones, so these figures depend on its size.", "The shares of the highest filled and the lowest empty state are means over any states that are degenerate with them. Those within 0.3 eV can differ, since a flatter band nearby can outweigh that state.", "The rest of the states lies in shells that aren't named, such as most elements' outer s, or in no orbital, as between the atoms. Most metals' empty p shells aren't projected on, so their neighbours' counts and shares take in part of that weight.", "The empty d shell of Ca is projected on for the shares, and not for the counts.", "The d shell of Ca is wide enough to take in part of the neighbours' states, so its weight in the filled states can be too high.", "The remaining notes are on the crystal's structure and ground state.", "In our tests on ten oxides and oxychlorides of divalent Cu, the gap in r²SCAN with a U missed measured ones by 0.4 eV on average, and was from 1.0 too narrow to 0.4 too wide.", "r²SCAN+U can choose the wrong magnetic order, or give one to a crystal that really has none.", "Where Cu is beyond divalent, the gap and the moments can be false: r²SCAN with a U gave both to LaCuO₃, whose films are paramagnetic metals (Wang et al., arXiv:2504.07369, 2025)."], "caution": "The crystal's structure or ground state is in some doubt; see the notes after the results.", "structure": {"cell": {"a": 7.205}, "sites": [["Ca", "2a", 0, 0, 0], ["Cu", "6b", 0, 0.5, 0.5], ["Mn", "8c", 0.25, 0.25, 0.25], ["O", "24g", 0, 0.1826, 0.3012]], "relaxed_in": "r²SCAN+U (U = 3 eV on Cu and 1.7 eV on Mn)", "starting_structure": "a calculated one from the Materials Project"}, "values": {"filled_shells": {"Cu 3d": {"electrons_per_atom": 9.2, "centre_eV": -3.37, "lower_mark_eV": -5.7, "upper_mark_eV": -1.6}, "Mn 3d": {"electrons_per_atom": 4.8, "centre_eV": -4.44, "lower_mark_eV": -6.4, "upper_mark_eV": -1.6}, "O 2p": {"electrons_per_atom": 5.0, "centre_eV": -3.34, "lower_mark_eV": -6.1, "upper_mark_eV": -0.9}}, "shares_within_0.3_eV_of_the_valence_band_top_percent": {"O 2p": 71, "Cu 3d": 20, "Mn 3d": 6, "the rest": 3}, "shares_within_0.3_eV_of_the_conduction_band_bottom_percent": {"Mn 3d": 61, "O 2p": 27, "Cu 3d": 1, "the rest": 11}, "shares_of_the_highest_filled_state_percent": {"O 2p": 76, "Cu 3d": 21, "the rest": 3}, "shares_of_the_lowest_empty_state_percent": {"Mn 3d": 65, "O 2p": 21, "Cu 3d": 1, "the rest": 13}, "other_spins_edge_below_the_valence_band_top_eV": 0.45, "other_spins_edge_above_the_conduction_band_bottom_eV": 1.38, "top_and_bottom_have_opposite_spins": true}, "ground_state": {"method": "r²SCAN+U", "program": "our DFT code", "energy_above_hull_meV_per_atom": 0, "magnetic_order": "ferrimagnetic"}, "notes_on_the_results": {"notes": ["The remaining notes are on the crystal's structure and ground state.", "The crystal's relaxation began in space group C2/m with 20 atoms in the primitive cell, and ended within 0.03 Å of the higher symmetry of space group Im-3.", "The electrons with a U may settle in several states, and this is the lowest that a search found in this cell."]}, "run_times": {"this_property": ["Our DFT code, r²SCAN+U single point with density of states, 2 runs (20 atoms, 6×6×6 k-mesh, 11×11×11 k-mesh for the density of states, spin-polarised): 34 s each on 16 vCPUs (AMD EPYC).", "Of these, the runs added for the analysis of the shells (methods run: r²SCAN+U) used 9.1 vCPU-minutes.", "Of these, the runs added for the analysis of the band edges (methods run: r²SCAN+U) used 9.1 vCPU-minutes.", "A calculation may also rest on runs that weren't added for it."]}}